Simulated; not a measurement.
{"formula": "LaVO4", "space_group": "P2_1/c", "property": "relaxed structure and ground state", "method": {"name": "r²SCAN+D3", "program": "dft", "in_general": "The crystal is relaxed with density functional theory in a plane-wave PAW code, using r²SCAN+D3, with spin. That is r²SCAN, a meta-GGA functional, with the D3(BJ) correction for dispersion forces. DFT starts from a learned potential's guess (PET-MAD or PET-OMat) where that lies near the starting structure, and from the starting structure too where the guess goes far. A few collinear magnetic orders are tried wherever a moment survives, and the relaxation keeps the starting symmetry unless such an order lowers it. All this is at 0 K, for perfectly ordered crystals, without zero-point energy, spin–orbit coupling or a Hubbard U. D3 adds an attraction between pairs of atoms, whose strength goes by their elements and their numbers of neighbours. It is used with Becke–Johnson damping and without its three-body term. D4 has one, but its pair terms differ too, since they depend on charges and have other fitted numbers. In the binding between layers, chains or molecules, that difference outweighed the triples in about half of 38 crystals that we compared. For some elements the pairs' strength can change abruptly with the number of neighbours, which put steps of up to 75 meV per atom in the energies of their measured crystals as we scaled the cells. Such steps turned up with Cr, Mn, Fe, Co, Ni, Ge, Mo, Tc, Ru, Pd, In, Sn, W, Re, Tl and Pb, though seldom with some of them."}, "values": {"volume_Å3_per_atom": 13.77, "density_g_per_cm3": 5.1, "formation_energy_eV_per_atom": -3.287, "band_gap_eV": 3.95, "least_direct_gap_eV": 4.04, "magnetic_order": "none"}, "structure": {"cell": {"a": 6.704, "b": 7.264, "c": 8.372, "beta": 125.81}, "sites": [["La", "4e", 0.1734, 0.157, 0.2773], ["V", "4e", 0.3148, 0.6656, 0.1991], ["O", "4e", 0.1112, 0.6555, 0.614], ["O", "4e", 0.1834, 0.0014, 0.7554], ["O", "4e", 0.3415, 0.6067, 0.0168], ["O", "4e", 0.389, 0.2213, 0.1181]], "relaxed_in": "r²SCAN+D3", "starting_structure": "a measured one from the Crystallography Open Database", "before_relaxation": {"space_group": "P2_1/c", "cell": {"a": 6.725, "b": 7.283, "c": 8.399, "beta": 125.8}, "sites": [["La", "4e", 0.1726, 0.1572, 0.2762], ["V", "4e", 0.3143, 0.6648, 0.1992], ["O", "4e", 0.1102, 0.6564, 0.6143], ["O", "4e", 0.1829, 0.0021, 0.7554], ["O", "4e", 0.3413, 0.605, 0.0171], ["O", "4e", 0.3902, 0.2205, 0.1179]]}}, "measured": ["Measured at an unlisted temperature: a = 6.725 Å, b = 7.283 Å, c = 8.399 Å and β = 125.80° (Journal of Applied Crystallography, 2010; COD 2300278). The relaxed volume is 0.9% smaller. In the measured cell, the relaxed fractional coordinates put every atom within 0.02 Å of its measured place."], "notes_on_the_results": {"notes": ["Relaxed LaVO₄: space group P2_1/c, 24 atoms in the primitive cell, 13.77 Å³ per atom, 5.10 g/cm³", "Neighbours: La has 9 O at 2.49 to 2.89 Å [1 more O at 3.31 Å]. V has 4 O at 1.69 to 1.72 Å [VO₄ tetrahedron, angles 101 to 116°]. O1 has 1 V at 1.71 Å and 3 La (1 at 2.55, 1 at 2.66 and 1 at 2.89 Å). O2 has 1 V at 1.72 Å and 2 La at 2.49 and 2.52 Å. O3 has 1 V at 1.69 Å and 2 La at 2.51 and 2.67 Å. O4 has 1 V at 1.70 Å and 2 La at 2.49 and 2.52 Å. The shortest La–V distance is 3.32 Å.", "Formation energy: −3.287 eV per atom, from double hcp La (space group P6_3/mmc), bcc V (space group Im-3m) and O₂ molecules.", "Magnetism: no moments survive from a start with parallel spins.", "Band gap (r²SCAN+D3): 3.95 eV, indirect, from the zone-boundary point k = (0.5, 0, 0) to a point near k = (0.39, 0.37, 0.07). The least direct gap is 4.04 eV, at a point near k = (0.5, 0.09, 0). Here k is in the reciprocal axes of the conventional cell."]}, "run_times": {"this_calculation": ["The learned potential PET-OMat, first guess at the structure, which DFT may not use (24 atoms): 13 s on 4 vCPUs (AMD EPYC).", "r²SCAN+D3 single point, 2 runs (24 atoms): 10 s (126 k-points) and 14 s (36 k-points, spin-polarised) on 16 vCPUs (AMD EPYC).", "r²SCAN+D3 relaxation (24 atoms, 36 k-points, 6 steps): 12 s on 16 vCPUs (AMD EPYC).", "r²SCAN+D3 single point with band energies, 3 runs (24 atoms, 36 k-points): from 7 s (bands at 34 k-points) to 12 s (bands at 46 k-points) on 16 vCPUs (AMD EPYC), summing to 27 s.", "s-dftd3, D3 dispersion energies at several volumes (24 atoms): 1 s on 4 vCPUs (Intel Xeon).", "Together these used 18 vCPU-minutes."]}}